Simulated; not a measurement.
{"formula": "ErPtSn", "space_group": "P-62m", "property": "electron–phonon coupling and superconductivity", "method": {"name": "Harmonic phonons and their coupling to the electrons by linear response in r²SCAN, without spin–orbit coupling, and then the isotropic Eliashberg equations, with an assumed μ* of 0.13, the conventional value (arXiv:cond-mat/9604124), which we take at the phonons' root mean square energy", "program": "our DFT code", "known_error": "In our tests on 39 superconductors it gave 0.3 to 5.5 times the measured transition temperature, and typically 1.3 times, on 20 its λ was typically 1.5 times the value inferred from experiment, and a few metals that hardly superconduct, or don't, got transitions of up to 12 K, but no crystal in those tests has 4f moments."}, "notes": ["The mesh of phonons stands for a supercell 12 Å wide. The electrons' smearing of 0.4 eV, with which the phonons were calculated, can hide a weak charge-density wave. For the sums over the Fermi surface, the phonons and their coupling were interpolated onto a much denser mesh.", "The 4f moments of Er, which would break the pairs and could remove any transition, are left out. Spin–orbit coupling is left out, which may matter with Pt.", "A transition temperature of zero means that none was found down to 0.1 K.", "The remaining notes are on the crystal's structure and ground state.", "Er is calculated as trivalent, with its 4f electrons held in the core, so their moment and levels are left out. Its PAW file is pslibrary's, regenerated with an added f projector that was set by agreement with VASP.", "The ground state's values with spin–orbit coupling are our DFT code's without it, plus the changes that VASP finds in r²SCAN, since our DFT code can't add it with our PAW files that hold 4f electrons in the core."], "caution": "The crystal's structure or ground state is in some doubt; see the notes after the results.", "values": {"electron_phonon_coupling_lambda": 0.22, "lambda_by_the_element_that_moves": {"Er": 0.07, "Pt": 0.1, "Sn": 0.05}, "three_lowest_branches_share_of_lambda_percent": 37, "most_strongly_coupled_share_of_the_zone_that_gives_half_of_lambda_percent": 32, "superconducting_temperature_without_4f_moments_K": 0.0, "superconducting_temperature_at_other_mu_star_without_4f_moments_K": {"0.10": 0, "0.16": 0}, "superconducting_temperature_anisotropic_without_4f_moments_K": 0.0, "sommerfeld_coefficient_with_phonon_enhancement_mJ_per_K2_per_mol_of_formula_units": 2.5, "states_of_both_spins_at_fermi_level_per_eV_per_atom": 0.29, "plasma_energy_eV": 3.1, "root_mean_square_fermi_speed_1e6_m_per_s": 0.51, "coupling_weighted_logarithmic_mean_phonon_energy_meV": 9.3, "coupling_weighted_root_mean_square_phonon_energy_meV": 11, "lambda_times_mean_square_phonon_energy_meV2": 29, "phonon_energy_below_which_half_of_lambda_lies_meV": 9.7, "highest_phonon_energy_meV": 23}, "structure": {"cell": {"a": 7.437, "c": 3.973}, "sites": [["Er", "3f", 0.4046, 0, 0], ["Pt", "1a", 0, 0, 0], ["Pt", "2d", "1/3", "2/3", 0.5], ["Sn", "3g", 0.74, 0, 0.5]], "relaxed_in": "r²SCAN", "starting_structure": "a calculated one from the Materials Project"}, "ground_state": {"method": "r²SCAN", "program": "our DFT code", "energy_above_hull_meV_per_atom": 0, "magnetic_order_without_4f_moments": "none"}, "notes_on_the_results": {"notes": ["With an eighth of the points on the mesh for the Fermi surface, λ comes out 2% higher. The full mesh's density of states is within 3% of the converged one. The phonons' own mesh wasn't refined. At q = (0, 0, 0.5) and q = (0.5, 0, 0.5) in the reciprocal axes of the cell that is given, where a distortion would double the primitive cell, the phonons are merely interpolated, so an instability there could be missed.", "The remaining notes are on the crystal's structure and ground state.", "Learned potentials relaxed some other structures of this formula and put them higher, and DFT didn't calculate them, so one may still be lower."]}, "run_times": {"this_property": ["Our DFT code, r²SCAN single point, 2 runs (9 atoms): 7 s (54 k-points) and 21 s (637 k-points) on 4 vCPUs (AMD EPYC).", "Our DFT code, r²SCAN relaxation (9 atoms, 250 k-points, 3 steps): 16 s on 4 vCPUs (AMD EPYC).", "Our DFT code, r²SCAN DFPT electron–phonon coupling with its ground state, Boltzmann resistivity and Eliashberg equations (9 atoms, 324 k-points, 12-point q-mesh, 6,144-point fine k- and q-mesh): 12 min on 60 vCPUs (Intel Xeon).", "Together these used 12 vCPU-hours."]}}